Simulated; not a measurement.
{"formula": "Hf2Ni2Pt", "space_group": "P4/mbm", "property": "electric field gradients and quadrupole couplings", "method": {"name": "r²SCAN", "program": "our DFT code", "known_error": "These runs use's own PAW data, which differ from the ground state's."}, "notes": ["The gradients are for atoms at rest. Vzz is the tensor's principal value of largest size. A coupling is the size of eQVzz/h, for the isotope's tabulated quadrupole moment Q (Stone, IAEA, INDC(NDS)-0833, 2021).", "Spin–orbit coupling is left out, which can move the gradients at and beside Hf and Pt. In our tests it moved some heavy elements' by next to nothing, and Bi's in Bi₂Se₃ by over half.", "We haven't compared a gradient at Pt with measurement, so the known error doesn't cover it."], "caution": "Some of these results are doubtful; see the notes after them.", "values": {"sites": {"Hf": {"Vzz_1e21_V_per_m2": 5.93, "asymmetry": 0.7, "isotope": "177Hf", "quadrupole_coupling_size_MHz": 483, "highest_NQR_line_MHz": 98.1}, "Ni": {"Vzz_1e21_V_per_m2": 9.14, "asymmetry": 0.13, "isotope": "61Ni", "quadrupole_coupling_size_MHz": 35.8, "highest_NQR_line_MHz": 18.0}, "Pt": {"Vzz_1e21_V_per_m2": 30.4, "asymmetry": 0.0, "Vzz_axis": "along c"}}}, "structure": {"cell": {"a": 6.876, "c": 3.251}, "sites": [["Hf", "4g", 0.1764, 0.6764, 0], ["Ni", "4h", 0.3758, 0.8758, 0.5], ["Pt", "2b", 0, 0, 0.5]], "relaxed_in": "r²SCAN", "starting_structure": "a calculated one from the Alexandria database"}, "ground_state": {"method": "r²SCAN", "program": "our DFT code", "energy_above_hull_meV_per_atom": 35, "magnetic_order": "none"}, "notes_on_the_results": {"notes": ["By Löwdin's projections in our DFT code, Pt's d orbitals hold 8.95 electrons, and dxy + dx²−y² − (dxz + dyz)/2 − dz² is −0.08, with z along the axis of Vzz. These counts move charge from anions to cations, so they compare only between sites with like neighbours, and to about 0.03 electron. A positive imbalance makes Vzz more positive, but uneven p orbitals, which aren't counted, often outweigh it.", "The gradient at Pt is what is left of large parts that cancel.", "The gradient at Ni is less sure than the known error says. In our repeats of gradients over 0.3 × 10²¹ V/m² that passed our other checks, our DFT code's and VASP's sizes differed by over a quarter at 17 of 48 sites of Ni, against 4% of the sites of most other elements.", "At Hf and Ni, a coarser mesh of k-points may change the gradient by up to a quarter, or by 0.04 × 10²¹ V/m² where it is small."]}, "run_times": {"this_property": ["Our DFT code, r²SCAN single point with electric field gradients (10 atoms, 2,448 k-points): 2.8 min on 4 vCPUs (Intel Xeon).", "Our DFT code, r²SCAN single point with electric field gradients on a coarser k-mesh as a check (10 atoms, 1,200 k-points): 55 s on 4 vCPUs (Intel Xeon).", "Our DFT code, r²SCAN single point (10 atoms, 550 k-points): 56 s on 4 vCPUs (Intel Xeon).", "Together these used 18 vCPU-minutes."]}}